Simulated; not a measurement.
{"formula": "BaAl2Ge2", "space_group": "Pnma", "property": "Seebeck coefficient against doping and temperature", "of": {"carriers": "holes"}, "method": {"name": "Boltzmann equation at a constant relaxation time, on HSE06's bands with spin–orbit coupling, as our own script fitted them to its levels and r²SCAN's", "program": "The DFT code and BoltzTraP2 26.3.1", "known_error": "In our tests on five undoped semimetals at 300 K, it had the wrong sign in two, and missed the measured coefficients by 8 to 79 μV/K, while it gave another, Fe₂VAl, a false gap of about 1 eV. In later tests with the DFT code on ScAs and WSi₂, whose bands overlap by over 1 eV, it had the right signs, and missed their small coefficients by up to 7 μV/K. Our only test on a doped crystal whose bands overlap by over 0.1 eV in r²SCAN was Cu₃SbSe₄, which is really a semiconductor, and there it missed measured coefficients by up to 370 μV/K."}, "notes": ["BoltzTraP2 interpolated the bands from 504 k-points that symmetry leaves distinct, and misses further points near the edges by about 3 meV.", "Each mass is that of one parabolic band with as many holes and the same conductivity or Seebeck coefficient. Those are of the holes alone, and count the undoped crystal's own among them.", "The values without an axis are for grains of all orientations side by side.", "While one sign of carrier conducts, the coefficient depends on how the relaxation time changes with energy, and not on its length. The second set of values has scattering in proportion to the density of states, which in doped crystals missed measurements by more, nearly always falling short, and sometimes had the wrong sign. Among undoped semimetals it had the measured sign in CoSi, NbP, NbAs, TaAs and ScAs, but on r²SCAN's bands not in Fe₂VAl.", "Doping only moves the Fermi level in the static crystal's bands, which is crude at 10²¹ per cm³. Phonon drag and polarons are left out, and whether the crystal can be so doped or so heated isn't calculated."], "caution": "Some of these results are doubtful; see the notes after them.", "structure": {"cell": {"a": 10.271, "b": 4.272, "c": 10.99}, "sites": [["Ba", "4c", 0.2484, 0.25, 0.1752], ["Al", "4c", 0.0411, 0.25, 0.8833], ["Al", "4c", 0.1003, 0.25, 0.4528], ["Ge", "4c", 0.3527, 0.25, 0.4594], ["Ge", "4c", 0.4769, 0.25, 0.843]], "relaxed_in": "r²SCAN", "starting_structure": "a measured one from the Crystallography Open Database"}, "values": {"net_doping_per_cm3": [1e+18, 1e+19, 1e+20, 1e+21], "seebeck_coefficient_microvolt_per_K": {"300 K": [-8, -2, 30, 22], "600 K": [-24, -19, 30, 46], "900 K": [-29, -25, 18, 69]}, "seebeck_coefficient_with_scattering_by_density_of_states_microvolt_per_K": {"300 K": [-38, -35, -10, 10], "600 K": [-48, -47, -25, 22], "900 K": [-52, -51, -34, 28]}, "seebeck_coefficient_by_axis_microvolt_per_K": {"a": {"300 K": [-18, -13, 39, 27], "600 K": [8, 13, 59, 50], "900 K": [42, 46, 77, 68]}, "b": {"300 K": [-11, -6, 10, 24], "600 K": [-55, -51, -12, 48], "900 K": [-80, -77, -42, 70]}, "c": {"300 K": [40, 48, 81, 9], "600 K": [46, 54, 105, 38], "900 K": [48, 54, 96, 70]}}, "conductivity_over_relaxation_time_1e18_per_ohm_m_s": {"300 K": [8.3, 8.3, 9.5, 46], "600 K": [11, 11, 11, 45], "900 K": [15, 15, 15, 44]}, "conductivity_over_relaxation_time_by_axis_1e18_per_ohm_m_s": {"a": {"300 K": [7.4, 7.3, 7.9, 57], "600 K": [9.6, 9.6, 10, 55], "900 K": [12, 12, 13, 53]}, "b": {"300 K": [15, 15, 16, 48], "600 K": [20, 19, 18, 47], "900 K": [27, 26, 23, 47]}, "c": {"300 K": [2.7, 2.8, 4.5, 33], "600 K": [4.3, 4.4, 5.8, 32], "900 K": [6.5, 6.6, 7.7, 32]}}, "undoped_seebeck_coefficient_microvolt_per_K": {"300 K": -8, "600 K": -24, "900 K": -29}, "undoped_seebeck_coefficient_with_scattering_by_density_of_states_microvolt_per_K": {"300 K": -38, "600 K": -49, "900 K": -52}, "undoped_seebeck_coefficient_by_axis_microvolt_per_K": {"a": {"300 K": -18, "600 K": 8, "900 K": 42}, "b": {"300 K": -11, "600 K": -55, "900 K": -80}, "c": {"300 K": 39, "600 K": 45, "900 K": 48}}, "undoped_conductivity_over_relaxation_time_1e18_per_ohm_m_s": {"300 K": 8.3, "600 K": 11, "900 K": 15}, "undoped_conductivity_over_relaxation_time_by_axis_1e18_per_ohm_m_s": {"a": {"300 K": 7.4, "600 K": 9.6, "900 K": 12}, "b": {"300 K": 15, "600 K": 20, "900 K": 27}, "c": {"300 K": 2.7, "600 K": 4.3, "900 K": 6.5}}, "undoped_carriers_of_each_sign_per_cm3": {"300 K": 3.8e+19, "600 K": 6.4e+19, "900 K": 1e+20}, "fermi_level_below_the_valence_band_top_eV": {"300 K": [0.05, 0.05, 0.11, 0.4], "600 K": [0.04, 0.04, 0.09, 0.4], "900 K": [0.03, 0.03, 0.08, 0.39]}, "conductivity_mass_in_electron_masses": {"300 K": [0.32, 0.32, 0.39, 0.61], "600 K": [0.43, 0.43, 0.48, 0.63], "900 K": [0.5, 0.51, 0.53, 0.65]}, "seebeck_mass_in_electron_masses": {"300 K": [0.6, 0.6, 0.57, 0.73], "600 K": [0.66, 0.66, 0.69, 0.79], "900 K": [0.74, 0.74, 0.76, 0.82]}, "highest_power_factor_over_relaxation_time_1e10_W_per_m_K2_s": {"300 K": 5.5, "600 K": 14, "900 K": 22}, "doping_at_that_power_factor_per_cm3": {"300 K": 5e+20, "600 K": 5e+20, "900 K": 7e+20}, "seebeck_coefficient_at_that_power_factor_microvolt_per_K": {"300 K": 50, "600 K": 73, "900 K": 80}, "overlap_of_these_bands_eV": 0.13}, "ground_state": {"method": "r²SCAN", "program": "dft", "energy_above_hull_meV_per_atom": 0, "magnetic_order": "none"}, "notes_on_the_results": {"notes": ["The bands are r²SCAN's, corrected by a fit to HSE06's own levels at 48 k-points. Near the edges the fit misses a point that is left out of it by about 8 meV, on average.", "The bands have an overlap of 0.13 eV, against an overlap of 0.14 eV in r²SCAN with spin–orbit coupling. A narrow gap or an overlap can change much with the method, and these results with it. HSE06 was made self-consistent on a thin k-mesh, which can widen a narrow gap by about 0.05 eV.", "Within 0.3 eV of their top, the valence bands have maxima at a point near k = (0, 0.1, 0) (2 valleys) and at Γ (one valley, 0.06 eV lower). Here k is in the reciprocal axes of the conventional cell. Valleys with a barrier of under 15 meV between them count as one.", "If the real crystal has a gap, even HSE06 may leave it too narrow or closed, since the structure was relaxed without one, which can move the bonds that set it.", "The undoped crystal's own electrons and holes change the coefficient by 10 μV/K or more up to 10²⁰ per cm³ at 300 K, up to 10²⁰ at 600 K and up to 10²⁰ at 900 K, and the second set's often at heavier doping and lower temperature too. Those values, of which some even have their sign reversed, hang on the overlap, and on giving electrons and holes the same relaxation time.", "The undoped values hang on the overlap, and the coefficient above all on the assumption that electrons and holes have the same relaxation time.", "The highest power factor is sought among the dopings of 10¹⁷ to 10²¹ per cm³ that give the coefficient the carriers' own sign, and leave the Fermi level within 0.5 eV of the overlap. At 300, 600 and 900 K its coefficient is under 100 μV/K in size, so the carriers' own conduction of heat would leave a poor thermoelectric.", "The remaining notes are on the crystal's structure and ground state.", "The ground state's bands, in r²SCAN, touch or overlap only slightly, and that functional can close a real gap."]}, "run_times": {"this_property": ["r²SCAN+SOC single point with band energies, 12 runs (20 atoms, 108 k-points): from 29 s (bands at 6 k-points) to 1.9 min (bands at 64 k-points) on 16 vCPUs (AMD EPYC), summing to 16 min.", "Gaussian-process model of a hybrid's correction to the bands, 4 runs: 3 s each on 4 vCPUs (AMD EPYC), summing to 12 s.", "HSE06+SOC single point with band energies, 4 runs (20 atoms, 8 k-points, light settings): from 96 s (bands at 9 k-points) to 2.1 min (bands at 12 k-points) on 32 vCPUs (AMD EPYC), summing to 7.3 min.", "BoltzTraP2, band interpolation and Boltzmann transport (20 atoms, 15 bands, 504 irreducible k-points): 9 s on 4 vCPUs (AMD EPYC).", "BoltzTraP2, band interpolation and search for valleys (20 atoms, 15 bands, 504 irreducible k-points): 7 s on 4 vCPUs (AMD EPYC).", "Together these used 8.1 vCPU-hours."]}}